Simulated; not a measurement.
{"formula": "CaYAuSe3", "space_group": "P2_1/m", "property": "electric field gradients and quadrupole couplings", "method": {"name": "r²SCAN", "program": "dft", "known_error": "These runs use's own PAW data, which differ from the ground state's."}, "notes": ["The gradients are for atoms at rest. Vzz is the tensor's principal value of largest size. A coupling is the size of eQVzz/h, for the isotope's tabulated quadrupole moment Q (Stone, IAEA, INDC(NDS)-0833, 2021). A site's number counts its element's sites in the structure's order.", "Spin–orbit coupling is left out, which can move the gradients at and beside Au. In our tests it moved some heavy elements' by next to nothing, and Bi's in Bi₂Se₃ by over half."], "caution": "Some of these results are doubtful; see the notes after them.", "structure": {"cell": {"a": 7.843, "b": 4.037, "c": 9.672, "beta": 104.92}, "sites": [["Ca", "2e", 0.2387, 0.25, 0.2826], ["Y", "2e", 0.6873, 0.25, 0.1706], ["Au", "2e", 0.1204, 0.25, 0.5777], ["Se", "2e", 0.0547, 0.25, 0.8313], ["Se", "2e", 0.5824, 0.25, 0.8619], ["Se", "2e", 0.6848, 0.25, 0.471]], "relaxed_in": "r²SCAN", "starting_structure": "a calculated one from the Open Quantum Materials Database"}, "values": {"sites": {"Ca": {"Vzz_1e21_V_per_m2": 1.4, "asymmetry": 0.66, "isotope": "43Ca", "quadrupole_coupling_size_MHz": 1.38, "highest_NQR_line_MHz": 0.282}, "Y": {"Vzz_1e21_V_per_m2": 1.17, "asymmetry": 0.12}, "Au": {"Vzz_1e21_V_per_m2": 21.9, "asymmetry": 0.19, "Vzz_axis": "at 74° to its shortest bond (to Se)", "isotope": "197Au", "quadrupole_coupling_size_MHz": 290, "highest_NQR_line_MHz": 146}, "Se1": {"Vzz_1e21_V_per_m2": 18.7, "asymmetry": 0.07}, "Se2": {"Vzz_1e21_V_per_m2": -2.92, "asymmetry": 0.4}, "Se3": {"Vzz_1e21_V_per_m2": -19.9, "asymmetry": 0.69}}}, "ground_state": {"method": "r²SCAN", "program": "dft", "energy_above_hull_meV_per_atom": 67, "magnetic_order": "none"}, "notes_on_the_results": {"notes": ["By Löwdin's projections in the DFT code, Au's d orbitals hold 9.72 electrons, and dxy + dx²−y² − (dxz + dyz)/2 − dz² is −0.02, with z along the axis of Vzz. These counts move charge from anions to cations, so they compare only between sites with like neighbours, and to about 0.03 electron. A positive imbalance makes Vzz more positive, but uneven p orbitals, which aren't counted, often outweigh it.", "The gradient at Au is less sure than the known error says. Those of linear gold(I) were 11 to 38% too small, and those of square-planar gold(III) up to 1.9 mm/s off, most of all where the measured one is near zero.", "At Ca, Y, Se1, Se2 and Se3, a coarser mesh of k-points may change the gradient by up to a quarter, or by 0.04 × 10²¹ V/m² where it is small.", "The remaining notes are on the crystal's structure and ground state.", "The ground state's bands, in r²SCAN, touch or overlap only slightly, and that functional can close a real gap."]}, "run_times": {"this_property": ["r²SCAN single point with electric field gradients (12 atoms, 660 k-points): 84 s on 16 vCPUs (Intel Xeon).", "r²SCAN single point with electric field gradients on a coarser k-mesh as a check (12 atoms, 300 k-points): 1.9 min on 4 vCPUs (Intel Xeon).", "r²SCAN single point (12 atoms, 300 k-points): 22 s on 16 vCPUs (AMD EPYC).", "Together these used 36 vCPU-minutes."]}}